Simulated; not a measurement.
{"formula": "NaTl2MnBr5", "space_group": "Cmc2_1", "property": "magnetic ordering temperature, exchange couplings and magnons", "method": {"name": "r²SCAN+U+rVV10 (U = 1.7 eV on Mn) fit to collinear orders' energies, with a classical Monte Carlo", "program": "The DFT code and UppASD 6.0.2", "known_error": "On oxides and fluorides with a U it was mostly too low, and came within a quarter of the measured ordering temperature for 7 of 9 in our first test but only 1 of 11 in a second, where it gave 0.1 to 2 times the measured one, and it was far too high for a ferromagnetic iodide."}, "notes": ["These values belong to the calculated collinear order, which may well not be the real one, and another order would have others.", "The couplings are from the energies of collinear orders, with the relaxed crystal held. 10 runs were made, in cells of up to 36 atoms. The k-meshes have 8 to 24 points.", "The model leaves out anisotropy, which can hold a collinear order against a small gain.", "The Curie–Weiss temperature is much rougher than an ordering temperature, and can have the wrong sign where couplings compete.", "A coupling's neighbours are the number of such pairs that an atom of its first site has, on average.", "With the same couplings, quantum spins S would have mean-field and Curie–Weiss temperatures (S + 1)/S times as large as these classical ones.", "With a U the couplings and magnons may still be too strong. Classical spins order too low, which can hide that in the temperature.", "The values leave out spin–orbit coupling.", "The remaining notes are on the crystal's structure and ground state.", "In our tests on five chlorides and bromides, the gap in r²SCAN with a U was up to 1.5 eV too narrow.", "With spin–orbit coupling a gap in r²SCAN+U+rVV10 is usually too narrow, so it needn't be nearer the real one than the gap without.", "r²SCAN+U+rVV10 can choose the wrong magnetic order, or give one to a crystal that really has none."], "caution": "The crystal's structure or ground state is in some doubt; see the notes after the results.", "structure": {"cell": {"a": 4.097, "b": 18.215, "c": 14.711}, "sites": [["Na", "4a", 0, 0.0302, 0], ["Tl", "4a", 0, 0.3572, 0.1581], ["Tl", "4a", 0, 0.4082, 0.7888], ["Mn", "4a", 0, 0.2843, 0.4338], ["Br", "4a", 0, 0.0086, 0.6784], ["Br", "4a", 0, 0.1383, 0.4645], ["Br", "4a", 0, 0.1909, 0.054], ["Br", "4a", 0, 0.2313, 0.8084], ["Br", "4a", 0, 0.4274, 0.3865]], "relaxed_in": "r²SCAN+U+rVV10 (U = 1.7 eV on Mn)", "starting_structure": "a calculated one from the Alexandria database"}, "values": {"neel_temperature_K": null, "mean_field_temperature_K": null, "curie_weiss_temperature_K": 2.6, "model_keeps_the_order": false, "magnon_bandwidth_meV": null, "mean_spins_with_what_they_induce_μB": {"Mn": 5.0}, "chief_couplings": [{"pair": "Mn–Mn", "distance_Å": 4.1, "neighbours": 2, "spins": "parallel", "J_meV": 0.54}, {"pair": "Mn–Mn", "distance_Å": 7.74, "neighbours": 4, "spins": "opposed", "J_meV": -0.05}, {"pair": "Mn–Mn", "distance_Å": 9.34, "neighbours": 4, "spins": "parallel", "J_meV": -0.05}]}, "ground_state": {"method": "r²SCAN+U+rVV10", "program": "dft", "energy_above_hull_meV_per_atom": 57, "magnetic_order": "antiferromagnetic", "kind_of_order_is_decided_in_this_method": false}, "notes_on_the_results": {"notes": ["They are fitted to E = −Σ J e·e over pairs of unit vectors, so a positive J favours parallel spins. There are 3 couplings, out to 9.3 Å, which take in those of longer bonds. The fit has no separate term for one bond within that reach, at 8.19 Å, so its coupling is either missing or taken in by others. The model lacks a coupling between spins two steps apart along a row of neighbours, at 8.2 Å, which no order in a merely doubled cell can show. The fit misses the energies by 0.02 meV per spin, where those energies span 1.3 meV per spin. So large a misfit could hide weak couplings that matter, so the results are rough. One of the orders lies 0.17 meV per spin below the calculated order.", "All of one atom's couplings add up to: Mn +1.07 meV. In such a sum each counts as positive where it favours this order. In the model, parallel spins lie 0.20 meV per spin above this order, with the structure held.", "Cooled in UppASD, the model ends in another collinear order, 0.21 meV per spin below this order. That gain is 28.3% of the cooled state's energy. In that state the Mn–Mn pairs at 9.34 Å that are parallel in this order have a mean cosine of −1.00.", "In a classical Monte Carlo (UppASD) the cooled state orders at 3.4 K, against 5.8 K in mean field. Since that state isn't the collinear order that was calculated, neither of its temperatures is given as a value.", "The remaining notes are on the crystal's structure and ground state.", "The magnetic order is undecided, since the lowest states are too close to rank with confidence.", "The gap depends on the order: in r²SCAN+U+rVV10 and on the same k-points, another state, with a net moment of 5.0 μB per formula unit, has a gap that is 0.07 eV narrower."]}, "run_times": {"this_property": ["r²SCAN+U+rVV10 single point, 9 runs (spin-polarised): from 6 s (18 atoms, 20 k-points) to 33 s (36 atoms, 8 k-points) on 16 vCPUs, summing to 2.4 min.", "r²SCAN+U+rVV10 single point (18 atoms, 20 k-points, spin-polarised): 12 s on 4 vCPUs (AMD EPYC).", "UppASD, classical Heisenberg Monte Carlo temperature scan with the model's ground state (2 spins and 10 couplings per cell, supercells of some thousands of spins): 23 s on 16 vCPUs (AMD EPYC).", "Together these used 46 vCPU-minutes."]}}